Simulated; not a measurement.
{"formula": "ZnGa2O4", "space_group": "Fd-3m", "property": "barrier to an ion's migration", "of": {"ion": "Zn", "charge": 2, "mechanism": "vacancy", "path": "the easiest"}, "method": {"name": "HSE06 in a supercell, on paths from nudged elastic bands in the learned potential PET-MAD", "program": "The DFT code, with UPET 0.3.1 and ASE 3.30 for the paths", "known_error": "In our tests on 21 barriers of charged defects in insulators, nearly all of them vacancies, HSE06 missed the measured one by 0.16 eV on average and was too low in 17, where r²SCAN missed by 0.13 eV."}, "notes": ["The barrier is the least energy, above the lowest form of one isolated vacancy, at which the hops that were found join into an endless path. The energy to make the vacancy, its binding to other defects, and zero-point motion are left out.", "The supercell has 56 atoms and repeats every 8.3 Å, with the crystal's lattice held. The vacancy is made by removing Zn²⁺, against a uniform background charge, so no polaron goes with it. The lattice is r²SCAN's, and HSE06's own could give another barrier. The potential has no notion of charge, so its own energies may be those of another charge.", "The potential's own values and the size corrections come from structures that the learned potential PET-MAD relaxed and DFT didn't. The potential was trained on r²SCAN, and has no notion of charge.", "Each energy has its own size correction, for the strain between the defect and its periodic copies, which the potential finds in a cell of 224 atoms. By a sum over point charges, the charge's interaction with its copies makes the barrier too high by about 0.9 eV divided by the static permittivity, which wasn't calculated.", "HSE06 samples the supercell's whole zone with one special k-point.", "The search follows a limited number of forms and hops, and can miss a lower path.", "Fixed settings of the search for hops, unless a run says otherwise: BFGS relaxes the defect's forms to 0.015 eV/Å or for 150 steps, whichever comes first. A band starts with 5 to 9 images between its ends, and has springs of 1 eV/Å² and the improved tangent. FIRE moves it to 0.3 eV/Å or for 25 steps, and then, with its top image climbing and looser limits for the others, to 0.04 eV/Å or for 80 steps. A band that passes a resting place is split there. A top image that hasn't settled is then moved on its own, by BFGS. A hop is given up if its ends relax to other places, if over 0.12 eV/Å is left on its top image, or if an atom jumps over 2.2 Å between images. In a larger cell BFGS relaxes each form and saddle to 0.01 eV/Å or for 110 steps, with a saddle kept from moving along its band. Any band still running 120 minutes into the search is stopped, and so is any relaxation at 180 minutes.", "Fixed settings of DFT's correction of a hop: it takes up to 10 quasi-Newton steps, which start from the potential's force constants and move no atom over 0.2 Å. They end once the next is predicted to change the energy by under 0.02 eV, or 0.06 after the last that is allowed, and that change is added. A saddle whose first forces reach 0.15 eV/Å (rms) is also tested by a step off it, if any step is left. HSE06 takes its own such steps after the semilocal functional's, from that one's geometry and force constants wherever it has settled the cell.", "The remaining notes are on the crystal's structure and ground state.", "The gap in r²SCAN is typically 20 to 30% too narrow, by our tests."], "caution": "The crystal's structure or ground state is in some doubt; see the notes after the results.", "values": {"barrier_eV": 0.66, "path_crosses_the_crystal": "in all three directions", "hops_calculated_in_DFT": [{"between": "two Zn sites", "length_Å": 3.61, "direction": "along ⟨111⟩", "saddle_above_the_lowest_form_eV": 0.66}], "neighbours_of_the_moving_ion": {"at_the_limiting_saddle": "3 O at 1.95 Å", "nearest_other_atom_there": "O at 2.55 Å", "nearest_O_there_had_they_not_moved": "1.93 Å", "nearest_O_when_it_is_on_its_lattice_site": "4 at 1.97 Å"}, "size_correction_in_the_barrier_eV": -0.1, "by_the_learned_potential_alone": {"barrier_eV": 0.69, "energies_along_the_limiting_hop_without_size_correction_eV": [0.0, 0.27, 0.62, 0.77, 0.74, 0.79, 0.66, 0.3, 0.0], "limiting_hop_bows_by_Å": 0.0}}, "structure": {"origin_choice": 2, "cell": {"a": 8.328}, "sites": [["Zn", "8a", 0.125, 0.125, 0.125], ["Ga", "16d", 0.5, 0.5, 0.5], ["O", "32e", 0.2616, 0.2616, 0.2616]], "relaxed_in": "r²SCAN", "starting_structure": "a calculated one from the Materials Project"}, "ground_state": {"method": "r²SCAN", "program": "dft", "energy_above_hull_meV_per_atom": 0, "magnetic_order": "none"}, "notes_on_the_results": {"notes": ["In the potential, and before any correction for the cell's size, the limiting hop has a resting place on the way, 0.05 eV below the saddle.", "For comparison, r²SCAN by the DFT code puts the limiting saddle 0.67 eV above the same form of the vacancy, with the same correction for the cell's size, where HSE06 has 0.66.", "On the vacancy and the saddle as r²SCAN had relaxed them, HSE06 found forces of 0.12 and 0.10 eV/Å (rms), so small that the gain from relaxing was only estimated.", "In the supercell the potential has 0.79 eV for the saddle that limits its own easiest path, and on the same structures, with no atom moved, a second potential, PET-OMat, has 0.80 eV.", "The remaining notes are on the crystal's structure and ground state.", "Learned potentials relaxed some other structures of this formula and put them higher, and DFT didn't calculate them, so one may still be lower."]}, "run_times": {"this_property": ["HSE06 single point, 3 runs: from 7 s (14 atoms, 3×3×3 k-mesh) to 29 s (55 atoms, 1 k-point, charged cell) on 16 vCPUs (AMD EPYC), summing to 60 s.", "r²SCAN single point, 5 runs: from 5 s (14 atoms, 3×3×3 k-mesh) to 6 s (55 atoms, 1 k-point, charged cell) on 4 vCPUs (AMD EPYC), summing to 29 s.", "The learned potential PET-MAD, relaxations and nudged elastic bands for a vacancy's hops (55 atoms, at least 1 path, minima and saddles relaxed again with 223 atoms): 48 s on 16 vCPUs (Intel Xeon).", "The learned potential PET-MAD, finite-difference Hessian to precondition DFT's steps, 2 runs (55 atoms): 31 to 33 s each on 4 vCPUs (Intel Xeon).", "Together these used 35 vCPU-minutes."]}}